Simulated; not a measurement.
{"formula": "PdSeO3", "space_group": "P2_1/m", "property": "point defect", "of": {"defect": "C on O's site", "site": ["O", "2e", 0.2926, 0.25, 0.9411]}, "method": {"name": "r²SCAN+rVV10 supercell at one k-point, searched from several starting structures in PBEsol, corrected for its size, and set against HSE06's band edges", "program": "VASP 6.6.1, with our DFT code for the band edges and the permittivity, and pydefect 0.10.1 for the correction", "known_error": "Twenty-four acceptors' levels were 0.26 eV from measured ones on average, and mostly too deep; formation energies were 0.5 eV off for Schottky and Frenkel pairs, nearly all in halides, and a like calculation of neutral oxygen vacancies was 0.8 eV off."}, "notes": ["Only the nearest neighbours are listed, so longer bonds may be left out. In such a compound of Pd, HSE06's gap may be too wide as well as too narrow, and the levels' depths err with it. The edges' error also passes into the formation energies of charged states, and of those with a shallow or localised carrier.", "The remaining notes are on the crystal's structure and ground state.", "In our tests on compounds of Rh, Ir, Pd, Pt or Au with oxygen or a halogen, the gap in r²SCAN+rVV10 was typically 30 to 50% narrower than HSE06's, which may itself be too wide."], "caution": "Some of these results are doubtful; see the notes after them.", "values": {"host_band_gap_eV": 2.84, "stable_charges": [0, -1], "further_charges_may_be_stable": true, "transition_levels": [{"charges": "0/-1", "above_valence_band_eV": 1.85, "below_conduction_band_eV": 0.99}], "formation_energy_with_fermi_level_at_valence_band_top_eV": {"0": 5.31, "-1": 7.16, "-2": 10.14}, "formation_energy_with_fermi_level_in_mid_gap_eV": 5.31, "growth_for_these_energies": {"chemical_potentials_from_elements_at_0_K_eV": {"C": -2.3, "O": -0.92}, "in_equilibrium_with": ["solid PdO from the Materials Project", "solid PdSe₂O₅ from the Materials Project", "solid CO₂ from the Materials Project", "solid PdSe from the Materials Project"]}, "unpaired_electrons": {"0": 0, "-1": 1}, "capture_of_a_carrier": {"charge_before": -1, "captures": "hole", "zero_phonon_line_eV": 1.85, "relaxation_energy_eV": 0.41, "mean_phonon_energy_meV": 63, "huang_rhys_factor": 6.5, "classical_barrier_to_nonradiative_capture_eV": 1.27, "emission_peak_if_radiative_eV": 1.44, "emission_width_at_300_K_eV": 0.41}}, "structure": {"cell": {"a": 3.87, "b": 6.385, "c": 6.112, "beta": 96.4}, "sites": [["Pd", "2a", 0, 0, 0], ["Se", "2e", 0.4376, 0.25, 0.6696], ["O", "2e", 0.2926, 0.25, 0.9411], ["O", "4f", 0.2966, 0.5395, 0.2901]], "relaxed_in": "r²SCAN+rVV10", "starting_structure": "a measured one from the Crystallography Open Database"}, "ground_state": {"method": "r²SCAN+rVV10", "program": "our DFT code", "energy_above_hull_meV_per_atom": 5, "magnetic_order": "none"}, "notes_on_the_results": {"notes": ["Charges from 0 to −2 were calculated, in a supercell of 60 atoms whose images lie 9.9 Å apart. There, at one mean-value k-point, away from Γ, VASP relaxed ten defect structures with PBEsol, and then, with r²SCAN+rVV10, the best at each charge that the defect held. A relaxation stops, often at its first step in the second functional, once it is predicted to gain under 4 meV more in the first or 8 meV in the second, and that gain is counted. One that runs out of steps may have up to 50 meV left. The size correction (after Kumagai and Oba) uses a static permittivity of 5.1 to 7.5 by axis. Of two sites it is on the one that is lowest at a charge of −2, by 1.52 eV in PBEsol. Its other charges were started only there, and on another site its levels may differ.", "Aligned by the mean electrostatic potential, HSE06's valence-band top lies 0.87 eV below r²SCAN+rVV10's, and its conduction-band bottom 0.63 eV above r²SCAN+rVV10's, whose gap is 1.34 eV with the supercell's settings. Unless it is said below, a deep level stays put while those edges move, so its depth changes by that edge's shift.", "At a charge of −1, with one unpaired electron and 42% of the atoms' spin on one C, it has 2 Pd at 1.90 Å and 1 Se at 1.92 Å, where O had 1 Se at 1.81 Å and 2 Pd at 2.01 Å. At a charge of 0, it has 2 Pd at 1.84 Å and 1 Se at 1.97 Å, where O had 1 Se at 1.81 Å and 2 Pd at 2.01 Å.", "By these energies the crystal can't form from O₂ at 1000 K and 1 bar (−1.10 eV for O), so, of the growths that its competing phases allow, the one that needs the least of that gas is taken, whether or not it is the best. These energies put the crystal 5 meV per atom above its competing phases of other formulas, which is within the functional's error, so it is taken as level with them, which narrows the chemical potentials' range or fixes them.", "At a charge of −1 the defect can capture a hole from the valence-band top, which frees 1.85 eV. The atoms then move, by 1.6 amu^½ Å in mass-weighted distance, and give 0.41 eV to phonons, so the emission peaks at 1.44 eV. Of that relaxation, 0.11 eV is the correction for the cell's size, mostly for the ions' polarisation beyond it. The motion and its forces are only those within the cell. By the forces that set off that motion, the phonons' mean energy is 63 meV, and so the Huang–Rhys factor is 6.5. That makes the band 0.38 eV wide at half its height in the cold, and 0.41 eV at 300 K. The two states' parabolas cross 1.3 eV up, which is the classical barrier to capture without light. Any error in HSE06's gap passes into these energies. Stiff modes rule the phonons' mean energy, so the Huang–Rhys factor is a lower bound. In our tests in GaN, this method's emission peaks were 0.15 to 0.9 eV too low.", "No run was made at a positive charge, since the search stops where PBEsol shows no level of the defect's own for more holes, so such a state isn't ruled out. Not every starting structure settled in the search for a distortion that traps a hole at a charge of −2, so a lower state at a charge of −1 may have been missed."]}, "run_times": {"this_property": ["Our DFT code, r²SCAN single point, 2 runs (10 atoms): 4 s (60 k-points) and 9 s (240 k-points) on 4 vCPUs (Intel Xeon 6975P-C).", "Our DFT code, r²SCAN single point with band energies, 4 runs (10 atoms): from 6 s (60 k-points, bands at 29 k-points) to 31 s (60 k-points, bands at 144 k-points) on 4 vCPUs (Intel Xeon), summing to 61 s.", "Our DFT code, HSE06 single point with band energies (10 atoms, 112 k-points, bands at 3 k-points): 76 s on 16 vCPUs (AMD EPYC).", "Our DFT code, r²SCAN DFPT Γ-point phonons, permittivity and Born charges with their ground state (10 atoms, 108 k-points, further k-points of its own for the field's response): 64 s on 4 vCPUs (AMD EPYC 9R45).", "pydefect, finite-size charge corrections, 10 runs: 2 to 3 s each on 4 vCPUs (AMD EPYC), summing to 23 s.", "Its runs, timed or not, include those on the perfect crystal, and any on an element, but not those behind its hull of competing phases."]}}